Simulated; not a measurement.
{"formula": "SrFeIrO6", "space_group": "P312", "property": "orbital make-up of the electronic states", "method": {"name": "r²SCAN+U (U = 2.5 eV on Fe), with Löwdin's projections of the states", "program": "our DFT code", "known_error": "In our tests on eleven compounds of Cr to Ni, VASP's U, which acts on other orbitals than our DFT code's, gave the d states 1 to 9 points more of the valence edge, in one made the lowest empty state another band's, and moved the d states' centre up by up to 0.4 eV and the anion's p down by up to 0.6 in the five where those were compared, while another choice of orbitals often changes a share by 10 to 60% of itself."}, "notes": ["Our DFT code projects the states on free atoms' orbitals, made orthogonal by Löwdin's method, and our own script averages over energy, so counts and shares are approximate.", "A shell's centre is the mean energy of the middle 80% of its filled states, over all its element's atoms, and its marks are the means around their 10% and 90% points. Its count includes its share of the bonds, so a formally empty shell has one too.", "What a shell has below the lowest energy that is counted, as in the 2s bands of N, O and F, is left out, so its count can be short.", "Energies are from the valence-band top, and states are counted down to −12 eV. A shell may have gaps between its marks, so its centre is a mean and needn't be a level. Weight in a distant band can pull a mark far out, and the centre too.", "The U lowers the filled states of the shell that it acts on and raises the empty ones, so these figures depend on its size.", "The shares of the highest filled and the lowest empty state are means over any states that are degenerate with them. Those within 0.3 eV can differ, since a flatter band nearby can outweigh that state.", "The rest of the states lies in shells that aren't named, such as most elements' outer s, or in no orbital, as between the atoms. Most metals' empty p shells aren't projected on, so their neighbours' counts and shares take in part of that weight.", "The empty d shell of Sr is projected on for the shares, and not for the counts.", "The d shell of Sr is wide enough to take in part of the neighbours' states, so its weight in the filled states can be too high.", "These states are calculated without spin–orbit coupling, which would split Ir 5d.", "The remaining notes are on the crystal's structure and ground state.", "With spin–orbit coupling a gap in r²SCAN+U is usually too narrow, so it needn't be nearer the real one than the gap without.", "The magnetic orders were compared without spin–orbit coupling, which is strong on Ir, and can change which is lowest.", "r²SCAN+U can choose the wrong magnetic order, or give one to a crystal that really has none."], "caution": "The crystal's structure or ground state is in some doubt; see the notes after the results.", "values": {"filled_shells": {"Fe 3d": {"electrons_per_atom": 5.6, "centre_eV": -5.83, "lower_mark_eV": -7.4, "upper_mark_eV": -2.1}, "Ir 5d": {"electrons_per_atom": 6.0, "centre_eV": -5.0, "lower_mark_eV": -7.0, "upper_mark_eV": -0.4}, "O 2p": {"electrons_per_atom": 4.9, "centre_eV": -3.06, "lower_mark_eV": -6.3, "upper_mark_eV": -0.9}}, "shares_within_0.3_eV_of_the_valence_band_top_percent": {"O 2p": 61, "Ir 5d": 30, "Fe 3d": 5, "Sr 4d": 1, "the rest": 2}, "shares_within_0.3_eV_of_the_conduction_band_bottom_percent": {"O 2p": 50, "Ir 5d": 28, "Fe 3d": 17, "Sr 4d": 2, "the rest": 3}, "shares_of_the_highest_filled_state_percent": {"O 2p": 60, "Ir 5d": 33, "Fe 3d": 4, "Sr 4d": 1, "the rest": 2}, "shares_of_the_lowest_empty_state_percent": {"Ir 5d": 44, "O 2p": 38, "Fe 3d": 12, "Sr 4d": 3, "the rest": 3}}, "structure": {"cell": {"a": 5.121, "c": 5.391}, "sites": [["Sr", "1a", 0, 0, 0], ["Fe", "1d", "1/3", "2/3", 0.5], ["Ir", "1f", "2/3", "1/3", 0.5], ["O", "6l", 0.3757, 0.0045, 0.6978]], "relaxed_in": "r²SCAN+U (U = 2.5 eV on Fe)", "starting_structure": "a calculated one from the Alexandria database"}, "ground_state": {"method": "r²SCAN+U", "program": "our DFT code", "energy_above_hull_meV_per_atom": 46, "magnetic_order": "antiferromagnetic", "kind_of_order_is_decided_in_this_method": false}, "notes_on_the_results": {"notes": ["The remaining notes are on the crystal's structure and ground state.", "The magnetic order is undecided, since the states that were compared may fill their orbitals differently.", "In its magnetic order, a distortion strains the crystal by up to 2.0% and shifts atoms by up to 0.09 Å, which is averaged out in the structure that is given.", "The electrons with a U may settle in several states, and this is the lowest that a search found in this cell.", "The crystal has moments on Ir, which has no U, and in our tests on such compounds the gap in r²SCAN+U was typically a third of HSE06's."]}, "run_times": {"this_property": ["Our DFT code, r²SCAN+U single point with density of states, 2 runs (18 atoms, 150 k-points, 768-point k-mesh for the density of states, spin-polarised): 82 s each on 16 vCPUs (AMD EPYC).", "Of these, the runs added for the analysis of the shells (methods run: r²SCAN+U) used 22 vCPU-minutes.", "Of these, the runs added for the analysis of the band edges (methods run: r²SCAN+U) used 22 vCPU-minutes.", "A calculation may also rest on runs that weren't added for it."]}}